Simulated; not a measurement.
{"step": "SiCl2F* → SiCl2* + F*", "face": "PtSi(011)", "about": "Part of a network of reactions for the thermal atomic layer deposition of PtSi on itself. The slab was cut from the crystal at rev-vdW-DF2's lattice (a = 5.657, b = 3.626, c = 5.967 Å), and is 8.2 Å thick, with its lowest 50% of atoms held and Si outermost. In rev-vdW-DF2 it had the lowest surface energy of 37 endings of 9 low-index faces that aren't polar, each in its smallest cell, at chemical potentials midway between those of the film's equilibria with its two neighbouring solids. In rev-vdW-DF2's tests of this slab with Cl, CO and an adatom, a finer k-mesh than the energies' moved an energy of adsorption by up to 0.02 eV (1.4%), and more held layers by 0.11 eV (9.7%), where the percentages are of those energies' mean size.", "method": "Plane-wave PAW DFT in our DFT code. rev-vdW-DF2 made the structures and vibrations, from starts that learned potentials proposed, and r²SCAN+rVV10, optB88-vdW and RPBE are single points on those structures. optB88-vdW is close kin to rev-vdW-DF2, so their agreement shows little, and RPBE has no dispersion, so it binds large fragments too weakly. A star marks what is adsorbed. Each fragment is alone in its cell on a clean face, where a film that grows is crowded and rough. Energies are electronic, with no zero-point energy unless they say so. The slab is Pt48Si48, with its lowest 48 atoms held, in a cell of 1.58 nm² by 25 Å, with a dipole correction. Its k-mesh is 2×2 shifted for structures and 2×2 shifted for energies, which are extrapolated from a Gaussian smearing of 0.2 eV. Each energy had a search for lower electronic states. rev-vdW-DF2's also tested for a magnet, and the other methods have spin only where it found one. Wavenumbers are with the slab held still, so by the reduced mass the stretch of a bond to one of its atoms is too low, by up to about half where that atom is much the lighter. Reactants and products are each at their lowest found, and apart, from runs that aren't among those timed here. Atoms count as bonded within 1.22 times the sum of their covalent radii plus 0.1 Å, and hollows of different stacking aren't told apart.", "search": "The learned potential PET-MAD began 18 scans and 40 guesses with the bonds half made, and refined the lowest, which it also tried at 24 other places. Another learned potential climbed from 32 copies of the lowest tops. DFT tried 4 of the lowest paths, and a lower one may exist. Moves between sites and conformers are taken to be faster than the step. One calculator jumped between all these structures, which is the likely cause of any warning on its trajectory's energy.", "known_errors": ["Against 15 barriers of small molecules on Ru, Rh, Ir and NiAl, derived from measurements (three are those of functionals that match molecular beams, one of them RPBE), the mean absolute error was 0.41 eV (46% of the mean size) in rev-vdW-DF2, 0.50 (55%) in r²SCAN+rVV10, 0.35 (39%) in optB88-vdW and 0.16 (18%) in RPBE. On average rev-vdW-DF2 put the 7 from the gas 0.56 eV (77%) too low, the 5 splittings on the surface 0.29 eV (31%) too low and the 3 recombinations 0.28 eV (22%) too high. In rev-vdW-DF2, 29 differences between them of over 0.2 eV (0.87 on average) were 58% off, and 86% had the right sign. So rev-vdW-DF2 missed our pass mark (0.2 eV and 25%, with differences under 50% off and 85% right in sign). RPBE met it. Trends between faces are barely tested. No measured case had a halogen, a precursor or a large ligand, or was on Mo or a silicide.", "A random 162 steps were searched again on PET-MAD alone, about three times as hard and from another seed. In rev-vdW-DF2 its top was over 0.1 eV lower (about 14% of a typical barrier) in 24, and that much higher in 11. Only 10 of the lower ones were converged saddles that lead to the products, and those were at most 0.5 eV lower.", "As a test of the program alone, VASP made r²SCAN+rVV10 single points on the same structures for 1099 steps of smaller fragments without spin. Its barriers differed from our DFT code's by a mean 0.004 eV (0.6% of their mean size), and by at most 0.03."], "outcome": "The top is a saddle that was converged on DFT's forces, with a negative curvature along its mode. DFT relaxations from its two sides gave the structures before and after it. Those could stop at 0.05 eV/Å, so either may be a shelf and no true minimum.", "top_above_the_reactants_eV": {"rev-vdW-DF2": 0.62, "r²SCAN+rVV10": 0.75, "optB88-vdW": 0.65, "RPBE": 0.93, "range": "0.31 eV, 42% of their mean size (0.13 eV without RPBE)"}, "reaction_energy_eV": {"rev-vdW-DF2": -0.26, "r²SCAN+rVV10": -0.21, "optB88-vdW": -0.21, "RPBE": -0.08, "range": "0.18 eV, 95% of their mean size (0.05 eV without RPBE)", "signs": "agree"}, "rates": {"about": "By transition-state theory, at kT/h over the highest in free energy of the top and the two sides, with no tunnelling, diffusion or count of equivalent paths. Where two fragments meet, a constant is per site, and is to be multiplied by both coverages. The adsorbate's atoms vibrate harmonically on a rigid slab, with imaginary modes and those under 50 cm⁻¹ raised to that, which understates the entropy of what is loosely bound.", "°C": [200, 300, 400], "forward": {"rev-vdW-DF2_zero_point_change_to_the_top_eV": -0.04, "rev-vdW-DF2_prefactor_over_the_top_at_300_°C_per_s": "2.5e+12", "log10_rate_constant_per_s": {"rev-vdW-DF2": [6.1, 7.3, 8.1], "r²SCAN+rVV10": [4.7, 6.1, 7.1], "optB88-vdW": [5.8, 7.0, 7.8], "RPBE": [2.8, 4.5, 5.7], "range": [3.3, 2.8, 2.4], "range_without_RPBE": [1.4, 1.2, 1.0]}}, "backward": {"rev-vdW-DF2_zero_point_change_to_the_top_eV": -0.01, "rev-vdW-DF2_prefactor_over_the_top_at_300_°C_per_s": "3.7e+12", "log10_rate_constant_per_s": {"rev-vdW-DF2": [3.3, 5.0, 6.1], "r²SCAN+rVV10": [2.4, 4.2, 5.5], "optB88-vdW": [3.5, 5.1, 6.2], "RPBE": [1.9, 3.8, 5.1], "range": [1.6, 1.3, 1.1], "range_without_RPBE": [1.1, 0.9, 0.7]}}}, "in_rev-vdW-DF2": {"apart": {"SiCl2F*": "Si to 1 Si", "SiCl2*": "Si to 2 Pt and 1 Si", "F*": "F to 1 Si"}, "along_the_path": {"before": {"eV_against_the_top_on_the_structures_mesh": -0.02, "parting_F1–Si2_Å": 1.85, "bonded": "F to 1 Si; Si to 1 Pt"}, "top": {"eV_against_the_top_on_the_structures_mesh": 0.0, "parting_F1–Si2_Å": 2.27, "bonded": "F to 1 Si; Si to 1 Pt"}, "after": {"eV_against_the_top_on_the_structures_mesh": -0.6, "parting_F1–Si2_Å": 3.88, "bonded": "F to 1 Si; Si to 2 Pt and 1 Si"}}, "at_the_top": {"bonds_to_the_slab_Å": {"F1–Si(s)": [1.7], "Si2–Pt(s)": [2.34]}, "own_bonds_Å": {"F1–Si2": 2.27, "Si2–Cl3": 2.06, "Si2–Cl4": 2.06}, "bader_charge_e": -0.36, "bader_charges_e": {"F1": -0.87, "Si2": 1.94, "Cl3": -0.71, "Cl4": -0.72}, "work_function_eV": {"clean": 5.07, "with_it": 5.06}, "d_band_centre_of_the_bonded_atoms_when_clean_eV": -3.52, "largest_move_of_a_slab_atom_Å": 0.3, "wavenumbers_cm-1": "80i 33 71 74 114 125 187 192 242 484 526 535", "structure_Å": "F1 0.00 0.00 1.35; Si2 2.25 -0.21 1.43; Cl3 1.98 -1.73 2.80; Cl4 2.42 1.50 2.55; Si(s) -0.69 0.24 -0.19; Pt(s) 3.25 -0.56 -0.66"}}, "run_times": ["a search for a fragment's poses with the learned potential PET-MAD (100 atoms): 677 s on 16 vCPUs (Intel Xeon).", "a search for a step's saddles with the learned potential PET-MAD (100 atoms): 1,089 s on 16 vCPUs (Intel Xeon).", "rev-vdW-DF2 search for a saddle and its ends in our DFT code, with the learned potential PET-MAD choosing the steps, 2 runs (100 atoms): 494 to 918 s each on 16 vCPUs (AMD EPYC).", "rev-vdW-DF2 relaxation of a slab in our DFT code (96 atoms): 43 s on 16 vCPUs (AMD EPYC).", "rev-vdW-DF2 single point on a slab in our DFT code, with a search for lower electronic states, 3 runs (96 to 100 atoms): 25 to 329 s each on 16 vCPUs (AMD EPYC).", "r²SCAN+rVV10 single point on a slab in our DFT code, with a search for lower electronic states, 2 runs (96 to 100 atoms): 137 to 163 s each on 16 vCPUs (AMD EPYC).", "optB88-vdW single point on a slab in our DFT code, with a search for lower electronic states, 2 runs (96 to 100 atoms): 42 to 66 s each on 16 vCPUs (AMD EPYC, Intel Xeon).", "RPBE single point on a slab in our DFT code, with a search for lower electronic states, 2 runs (96 to 100 atoms): 25 to 57 s each on 16 vCPUs (AMD EPYC).", "searches for saddles and their ends with a learned potential, and not DFT (100 atoms): 26 s on one shared H100.", "rev-vdW-DF2 force constants of an adsorbate by finite differences in our DFT code (100 atoms): 429 s on 16 vCPUs (AMD EPYC)."]}